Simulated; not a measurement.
{"formula": "CaB2S4", "space_group": "Cc", "property": "elastic stiffness", "method": {"name": "r²SCAN, from the stresses under strains of about 1% with the atoms relaxed, at 0 K", "program": "dft", "known_error": "In our tests of r²SCAN on semiconductors and insulators without moments, the bulk modulus was typically 6% from the measured one (167 crystals), and the shear modulus 4%, mostly too high (57)."}, "notes": ["The constants are the independent ones, in Voigt's notation, with x along a and y in the plane of a and b.", "The first three moduli are a polycrystal's, as Hill's means of Reuss's and Voigt's bounds, and they give the sound speeds and the Debye temperature. The hydrostatic bulk modulus is a single crystal's, in the limit of zero pressure. The minimum conductivity is Cahill's estimate of what vibrations alone would carry in the same solid fully disordered, at high temperature, and isn't the crystal's.", "An elastically stable crystal can still have unstable vibrations.", "The remaining notes are on the crystal's structure and ground state.", "The gap in r²SCAN is typically 20 to 30% too narrow, by our tests."], "structure": {"cell": {"a": 6.468, "b": 14.626, "c": 6.046, "beta": 111.16}, "sites": [["Ca", "4a", 0, 0.1563, 0], ["B", "4a", 0.0772, 0.4814, 0.8699], ["B", "4a", 0.3003, 0.1408, 0.5397], ["S", "4a", 0.0972, 0.229, 0.4672], ["S", "4a", 0.2668, 0.495, 0.6932], ["S", "4a", 0.3167, 0.0603, 0.7705], ["S", "4a", 0.4604, 0.1408, 0.3475]], "relaxed_in": "r²SCAN", "starting_structure": "a calculated one from the Open Quantum Materials Database"}, "values": {"bulk_modulus_GPa": 37.4, "shear_modulus_GPa": 19.8, "young_modulus_GPa": 50.4, "poisson_ratio": 0.28, "elastically_stable": true, "elastic_constants_GPa": {"C11": 52.7, "C12": 27.2, "C13": 22.8, "C22": 50.8, "C23": 25.2, "C33": 92.8, "C44": 33.4, "C55": 23.7, "C66": 12.5, "C15": 1.0, "C25": 0.0, "C35": -16.7, "C46": 1.7}, "density_g_per_cm3": 2.37, "hydrostatic_bulk_modulus_GPa": 36.2, "bulk_modulus_bounds_GPa": [36.2, 38.5], "shear_modulus_bounds_GPa": [17.5, 22.0], "universal_anisotropy_index": 1.3, "bulk_over_shear_modulus": 1.89, "young_moduli_along_x_y_z_GPa": [36.6, 34.3, 65.9], "linear_compressibilities_along_x_y_z_per_TPa": [10.7, 11.1, 5.79], "longitudinal_sound_speed_km_per_s": 5.19, "transverse_sound_speed_km_per_s": 2.89, "mean_sound_speed_km_per_s": 3.22, "debye_temperature_K": 359, "minimum_lattice_thermal_conductivity_W_per_m_K": 0.86}, "ground_state": {"method": "r²SCAN", "program": "dft", "energy_above_hull_meV_per_atom": 50, "magnetic_order": "none"}, "notes_on_the_results": {"notes": ["The remaining notes are on the crystal's structure and ground state.", "Another structure of this formula, one built by analogy with a form of CaGa₂S₄, in space group Cccm, lies 50 meV per atom below the crystal."]}, "run_times": {"this_property": ["r²SCAN relaxation in a fixed cell for the elastic constants, 9 runs (14 atoms, 64 k-points): from 13 s (4 steps) to 39 s (6 steps) on 16 vCPUs (Intel Xeon), summing to 3.7 min."]}}